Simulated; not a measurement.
{"material": "A free film of tetragonal (P4₂/nmc) ZrO2 with (101) faces, 6 layers of cations thick, at its crystal's own lattice, with 2 × (H2O taken up) on each face of the cell, doped with 1 × (1 La for Zr and 1 interstitial H) in the cell", "series": ["A free film of tetragonal (P4₂/nmc) ZrO2 with (101) faces, 6 layers of cations thick, at its crystal's own lattice, with both faces ended alike, doped with 1 × (1 La for Zr and 1 interstitial H) in the cell. What changes is the ending.", "A free film of a compound in the phase tetragonal (P4₂/nmc) with (101) faces, 6 layers of cations thick, at its crystal's own lattice, with 2 × (H2O taken up) on each face of the cell, doped with 1 × (1 La for the host's cation and 1 interstitial H) in the cell. What changes is the compound.", "A free film of ZrO2, 6 layers of cations thick, with 4 in each, at its crystal's own lattice, with 2 × (H2O taken up) on each face of the cell, doped with 1 × (1 La for Zr and 1 interstitial H) in the cell. What changes is the phase and its face.", "A free film of tetragonal (P4₂/nmc) ZrO2 with (101) faces, 6 layers of cations thick, at its crystal's own lattice, with 2 × (H2O taken up) on each face of the cell, doped with 1 × (a dopant's neutral group) in the cell. What changes is the dopant."], "method": "Plane-wave PAW DFT in VASP 6.6.1, with static nuclei and a 600 eV cutoff, on a neutral periodic film of Zr23LaO52H9 with 14 Å of vacuum and a dipole correction. It was cut from the crystal's r²SCAN+rVV10 structure (indexed on a cell of 3.595, 3.595 and 5.204 Å at 90.0°, 90.0° and 90.0°), with a face of 7.189 × 7.275 Å at 60.4°. Energies are on a 1×2 k-mesh that is shifted off Γ. Levels are on a 2×2 one with Γ, which can miss a band's edge, and so are HSE06's energies, as differences from r²SCAN+rVV10's. One-shot HSE06 is HSE06's energy and levels on r²SCAN+rVV10's orbitals, without self-consistency. There is no vibrational energy, substrate or electrode. The cell has 24 cation sites, 4 in each layer, so the dopants aren't dilute. At each depth the learned potential PET-MAD, with an electrostatic term of ours, searched their sites and surroundings, from the undoped film's r²SCAN+rVV10 structure. The dopants stay in the named layers of cations, or for an anion beside them, and anything that only balances their charge may lie about a layer further. The middle is only 2 layers under a face's, so it isn't the bulk. It is both central layers, which dopants may share, so the sign of the vacuum's step there can depend on which the search took. The faces' water and hydroxyls start as in the undoped film. Their protons may move, and their O may be replaced or taken, but they weren't otherwise searched again. A vacancy is the undoped film's site that ends empty, so one at an adsorbed water's or hydroxyl's place means that this has filled the vacancy in the lattice. r²SCAN+rVV10 relaxed the lowest few, with every atom free and steps from PET-MAD, and the other functionals' values are single points on the lowest that keeps the phase, or failing that the lowest. For the solution energy the undoped film takes up 1 cation of hexagonal La2O3 and 0.5 H2O and gives off 1 cation of monoclinic ZrO2, with molecules as free ones at 0 K. By our own mark, a doped film keeps its phase if the bonds of the half of its cations that lie furthest from the dopants are, as vectors, within 0.16 Å of the undoped film's on average.", "known_errors": ["r²SCAN+rVV10's segregation energies, against 4 estimated from annealed surfaces (Y in ZrO2 and Al2O3, Ca in MgO and Mg in Al2O3): 143% off on average (our mark is 50%), and 3 are too large in size; 4 of 4 have the right sign. This missed our marks. Their trends across dopants, and the solution energies, are unchecked.", "The crystals' ionisation energies in HSE06, one-shot or self-consistent, against 9 from photoemission on oxides and GaN: 7% off on average (our mark is 10%), and 3 are too large in size; the changes between them are 71% off (mark 50%), and 24 of 27 go the right way. This missed our marks.", "A search with twice the effort, from another seed, found a lower form, by over 0.05 eV a cell, in 3 of 35 of the dopants' depths that keep their phase. The largest gain was 1.05 eV a cell, or 70% of their mean solution energy.", "With hydrogen on the faces, the levels depend on which of several nearly tied arrangements is lowest. In 33 of our first 94 watered films with several forms, those within 0.1 eV of each other differed by over 0.5 eV in the vacuum's step, and by up to 1.9 eV, or 30% of an ionisation energy.", "In PBEsol, Quantum ESPRESSO's energies for each area differ from VASP's by 1.1% on average, in 82 of our bare films.", "On average over the 319 of our bare ZrO2 films that had both, one-shot HSE06 differs from self-consistent HSE06 by 0.2% in the energy for each area, +0.05 eV (+0.6%) in the ionisation energy and +0.12 eV (+2.4%) in the gap.", "A dopant's own empty level may be further off. One-shot gaps are wider than self-consistent ones by 10% in TiO2, 32% in CeO2, and within 5% of them in our other compounds that had both.", "A doped film often has several nearly tied forms, and which is lowest can change the vacuum's step by 1 eV, or as much as its whole size."], "doubts": ["Some of these results are doubtful; see the notes after them."], "thickness_at_the_crystal's_density_nm": 1.77, "segregation_energy_eV_per_La": {"about": "The film's energy with the dopants there, over that with them in its middle.", "in the top layer": {"r²SCAN+rVV10": -1.773, "r²SCAN": -1.596, "PBEsol": -1.769, "LDA": -2.22, "one-shot HSE06": -1.674, "methods_agree_on_the_sign": "yes"}, "in the second layer": {"r²SCAN+rVV10": -0.459, "r²SCAN": -0.417, "PBEsol": -0.6, "LDA": -0.782, "one-shot HSE06": -0.496, "methods_agree_on_the_sign": "yes"}}, "about_the_edges": "Against the vacuum beside each face. The film's own edges are its last filled and first empty levels, wherever in the film they lie.", "the_undoped_film's_own_edges_eV": {"r²SCAN+rVV10": {"top": {"ionisation_energy": 6.88, "electron_affinity": 2.27}, "bottom": {"ionisation_energy": 6.88, "electron_affinity": 2.27}, "gap": 4.61}, "one-shot HSE06": {"top": {"ionisation_energy": 7.69, "electron_affinity": 1.78}, "bottom": {"ionisation_energy": 7.69, "electron_affinity": 1.78}, "gap": 5.9}}, "about_the_sites": "Coordinations are Hoppe's effective ones, with their weighted bond lengths, and charges are Bader's.", "with_the_dopants": {"in the top layer": {"search": "PET-MAD relaxed 1114 starts, of which 1 left the phase, and r²SCAN+rVV10 relaxed 3. Of PET-MAD's starts, 4 came from the forms that like dopants or hosts take. The others ended +0.13 and +0.13 eV from this one.", "r²SCAN+rVV10_change_in_the_bonds_far_from_them_A": 0.01, "that_change_in_each_layer_from_the_top_A": [0.39, 0.13, 0.05, 0.02, 0.01, 0.01], "solution_energy_eV_per_La": {"r²SCAN+rVV10": -1.636, "r²SCAN": -1.514, "PBEsol": -1.691, "LDA": -2.111, "one-shot HSE06": -1.568, "methods_agree_on_the_sign": "yes"}, "change_from_the_undoped_film_in_the_top's_vacuum_over_the_bottom's_eV": {"r²SCAN+rVV10": -0.52, "r²SCAN": -0.52, "PBEsol": -0.47, "LDA": -0.45}, "the_film's_own_edges_eV": {"r²SCAN+rVV10": {"top": {"ionisation_energy": 6.37, "electron_affinity": 1.77}, "bottom": {"ionisation_energy": 6.89, "electron_affinity": 2.29}, "gap": 4.6}, "one-shot HSE06": {"top": {"ionisation_energy": 7.18, "electron_affinity": 1.28}, "bottom": {"ionisation_energy": 7.7, "electron_affinity": 1.8}, "gap": 5.9}}, "r²SCAN+rVV10_sites": [{"what": "La", "depth_under_the_top_layer_A": -0.32, "coordination": 7.6, "bond_A": 2.482, "bader_charge_e": 2.21}, {"what": "H", "depth_under_the_top_layer_A": -2.59, "distances_to_those_before_A": [3.08]}]}, "in the second layer": {"search": "PET-MAD relaxed 1065 starts, of which 25 left the phase, and r²SCAN+rVV10 relaxed 5. Of PET-MAD's starts, 6 came from the forms that like dopants or hosts take. The others ended +0.00, +0.13, +0.15 and +0.15 eV from this one.", "r²SCAN+rVV10_change_in_the_bonds_far_from_them_A": 0.01, "that_change_in_each_layer_from_the_top_A": [0.5, 0.32, 0.11, 0.02, 0.01, 0.01], "solution_energy_eV_per_La": {"r²SCAN+rVV10": -0.322, "r²SCAN": -0.335, "PBEsol": -0.522, "LDA": -0.673, "one-shot HSE06": -0.391, "methods_agree_on_the_sign": "yes"}, "change_from_the_undoped_film_in_the_top's_vacuum_over_the_bottom's_eV": {"r²SCAN+rVV10": 0.04, "r²SCAN": 0.04, "PBEsol": 0.06, "LDA": 0.07}, "the_film's_own_edges_eV": {"r²SCAN+rVV10": {"top": {"ionisation_energy": 6.91, "electron_affinity": 2.52}, "bottom": {"ionisation_energy": 6.88, "electron_affinity": 2.48}, "gap": 4.4}, "one-shot HSE06": {"top": {"ionisation_energy": 7.65, "electron_affinity": 2.02}, "bottom": {"ionisation_energy": 7.61, "electron_affinity": 1.98}, "gap": 5.63}}, "r²SCAN+rVV10_sites": [{"what": "La", "depth_under_the_top_layer_A": 3.23, "coordination": 7.7, "bond_A": 2.442, "bader_charge_e": 2.17}, {"what": "H", "depth_under_the_top_layer_A": 1.28, "distances_to_those_before_A": [3.37]}]}, "in the middle": {"search": "PET-MAD relaxed 607 starts, of which 92 left the phase, and r²SCAN+rVV10 relaxed 3. Of PET-MAD's starts, 7 came from the forms that like dopants or hosts take. The others ended +0.00 and +0.12 eV from this one.", "r²SCAN+rVV10_change_in_the_bonds_far_from_them_A": 0.06, "that_change_in_each_layer_from_the_top_A": [0.16, 0.17, 0.33, 0.12, 0.03, 0.01], "solution_energy_eV_per_La": {"r²SCAN+rVV10": 0.137, "r²SCAN": 0.082, "PBEsol": 0.078, "LDA": 0.109, "one-shot HSE06": 0.106, "methods_agree_on_the_sign": "yes"}, "change_from_the_undoped_film_in_the_top's_vacuum_over_the_bottom's_eV": {"r²SCAN+rVV10": 0.59, "r²SCAN": 0.6, "PBEsol": 0.55, "LDA": 0.54}, "the_film's_own_edges_eV": {"r²SCAN+rVV10": {"top": {"ionisation_energy": 7.06, "electron_affinity": 2.75}, "bottom": {"ionisation_energy": 6.47, "electron_affinity": 2.16}, "gap": 4.3}, "one-shot HSE06": {"top": {"ionisation_energy": 7.88, "electron_affinity": 2.26}, "bottom": {"ionisation_energy": 7.29, "electron_affinity": 1.67}, "gap": 5.62}}, "r²SCAN+rVV10_sites": [{"what": "La", "depth_under_the_top_layer_A": 6.25, "coordination": 7.7, "bond_A": 2.445, "bader_charge_e": 2.16}, {"what": "H", "depth_under_the_top_layer_A": 4.83, "distances_to_those_before_A": [3.09]}]}}, "r²SCAN+rVV10_structure_with_the_dopants_in_the_top_layer": {"cell_A": [[7.189, 0.0, 0.0], [3.595, 6.325, 0.0], [0.0, 0.0, 34.3]], "fractional_positions": {"H": "0.4676 0.8637 0.7953; 0.8689 0.1054 0.7919; 0.2204 0.0138 0.7909; 0.0400 0.3466 0.7727; 0.1035 0.7862 0.7633; 0.4852 0.0322 0.2229; 0.9839 0.0323 0.2229; 0.5590 0.3836 0.2048; 0.0583 0.3847 0.2047", "O": "0.3603 0.0112 0.7940; 0.9930 0.0347 0.7755; 0.1697 0.6616 0.7459; 0.0570 0.3375 0.7448; 0.6134 0.3201 0.7386; 0.6401 0.7258 0.7352; 0.2427 0.9493 0.7018; 0.8126 0.9415 0.6999; 0.2696 0.4385 0.6867; 0.8136 0.4177 0.6855; 0.4465 0.6377 0.6524; 0.9176 0.6463 0.6486; 0.4675 0.0680 0.6468; 0.9564 0.0845 0.6427; 0.1063 0.3002 0.6090; 0.5921 0.3054 0.6085; 0.1406 0.7363 0.6013; 0.6224 0.7422 0.5989; 0.7716 0.9666 0.5660; 0.2612 0.9692 0.5659; 0.8035 0.3963 0.5580; 0.2983 0.4036 0.5557; 0.4383 0.6287 0.5227; 0.9342 0.6307 0.5226; 0.4712 0.0605 0.5142; 0.9697 0.0597 0.5138; 0.1057 0.2911 0.4795; 0.6039 0.2917 0.4795; 0.1409 0.7208 0.4706; 0.6393 0.7226 0.4701; 0.7750 0.9526 0.4364; 0.2743 0.9528 0.4364; 0.8104 0.3803 0.4276; 0.3103 0.3806 0.4274; 0.9430 0.6150 0.3931; 0.4431 0.6149 0.3929; 0.4810 0.0402 0.3839; 0.9806 0.0405 0.3836; 0.1152 0.2716 0.3508; 0.6149 0.2718 0.3507; 0.6520 0.6975 0.3409; 0.1517 0.6976 0.3408; 0.2827 0.9361 0.3055; 0.7826 0.9359 0.3055; 0.3237 0.3538 0.2949; 0.8242 0.3538 0.2949; 0.4555 0.5906 0.2626; 0.9554 0.5908 0.2625; 0.5005 0.9995 0.2504; 0.0015 0.9995 0.2504; 0.6285 0.2444 0.2160; 0.1282 0.2452 0.2158", "La": "0.4487 0.1093 0.7247", "Zr": "0.9252 0.1398 0.7153; 0.4521 0.6096 0.7122; 0.9398 0.6199 0.7089; 0.2788 0.4404 0.6274; 0.2802 0.9407 0.6264; 0.7762 0.9475 0.6257; 0.7804 0.4421 0.6246; 0.1209 0.7623 0.5406; 0.1198 0.2639 0.5397; 0.6175 0.2651 0.5396; 0.6187 0.7639 0.5395; 0.9591 0.0837 0.4541; 0.4590 0.0842 0.4538; 0.9573 0.5879 0.4531; 0.4569 0.5877 0.4529; 0.8011 0.3995 0.3680; 0.3010 0.3998 0.3679; 0.7957 0.9108 0.3657; 0.2953 0.9114 0.3657; 0.6458 0.7101 0.2826; 0.1457 0.7102 0.2826; 0.6365 0.2287 0.2744; 0.1366 0.2285 0.2742"}}, "notes_on_the_results": {"doubts": ["With the host's own atoms put back, the film with the dopants in the top layer relaxes in PET-MAD to 0.36 eV over the undoped film, so its values probably include a lasting rearrangement of the host or its protons."]}, "run_times": ["a crystal's r²SCAN+rVV10 relaxation in VASP, with steps from PET-MAD, 2 runs (12 atoms): 274 to 305 s each on 16 vCPUs (AMD EPYC).", "a search of the faces with the learned potential PET-MAD, 4 runs (72 to 84 atoms): 197 to 737 s each on 16 vCPUs (AMD EPYC, Intel Xeon).", "a film's r²SCAN+rVV10 relaxation in VASP, with steps from PET-MAD, 11 runs (72 to 85 atoms): 788 to 3,333 s each on 16 vCPUs (AMD EPYC, Intel Xeon).", "a search of the dopants' sites with the learned potential PET-MAD, 16 runs (85 atoms): 394 to 796 s each on 32 vCPUs (AMD EPYC, Intel Xeon).", "a search of the dopants' sites with the learned potential PET-MAD, 9 runs (85 atoms): 50 to 174 s each on 8 vCPUs (AMD EPYC, Intel Xeon).", "a film's single points in VASP, in r²SCAN+rVV10, r²SCAN, PBEsol and the LDA, with Bader's charges by critic2, 4 runs (84 to 85 atoms): 2,261 to 4,321 s each on 16 vCPUs (AMD EPYC, Intel Xeon).", "a film's one-shot HSE06 single point in VASP, after one in r²SCAN+rVV10, 4 runs (84 to 85 atoms): 1,817 to 3,699 s each on 32 vCPUs (AMD EPYC, Intel Xeon).", "a crystal's single points in VASP, in r²SCAN+rVV10, r²SCAN, PBEsol and the LDA, with Bader's charges by critic2, 2 runs (5 to 12 atoms): 186 to 263 s each on 8 vCPUs (AMD EPYC).", "a crystal's one-shot HSE06 single point in VASP, after one in r²SCAN+rVV10, 3 runs (5 to 12 atoms): 155 to 312 s each on 8 vCPUs (AMD EPYC).", "a crystal's r²SCAN+rVV10 relaxation in VASP, with steps from PET-MAD (5 atoms): 461 s on 8 vCPUs (AMD EPYC).", "a crystal's single points in VASP, in r²SCAN+rVV10, r²SCAN, PBEsol and the LDA, with Bader's charges by critic2 (12 atoms): 179 s on 16 vCPUs (AMD EPYC).", "a molecule's r²SCAN+rVV10 relaxation in VASP, and its single points in the other functionals (3 atoms): 457 s on 16 vCPUs (AMD EPYC).", "a film's r²SCAN+rVV10 relaxation in VASP, with steps from PET-MAD, 9 runs (85 atoms): 881 to 2,330 s each on 32 vCPUs (AMD EPYC, Intel Xeon)."]}